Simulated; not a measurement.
{"formula": "Lu2Ge2O7", "space_group": "P-1", "property": "spin–orbit splittings at the band edges", "method": {"name": "r²SCAN with spin–orbit coupling", "program": "dft", "known_error": "In our tests on 11 semiconductors with no atom heavier than tellurium, r²SCAN's split-off energies were typically 5% under the measured ones (in Carrier and Wei, arXiv:cond-mat/0403409), while its gaps are usually too narrow, and its spin splittings have had only one test against measurement (Sakano et al., arXiv:1205.3005)."}, "notes": ["The bands, and so the gap, were made self-consistent with spin–orbit coupling, with no atom moved.", "The crystal has an inversion, which with time reversal keeps every level twofold, so no band's spins are split.", "r²SCAN puts lutetium's filled 4f level too high, so it may form the valence top here or mix into it, where a real crystal's doesn't.", "Coordinates of k are in the reciprocal axes of the conventional cell.", "The remaining notes are on the crystal's structure and ground state.", "The gap in r²SCAN is typically 20 to 30% too narrow, by our tests."], "structure": {"cell": {"a": 6.777, "b": 6.727, "c": 11.881, "alpha": 94.25, "beta": 95.23, "gamma": 93.21}, "sites": [["Lu", "2i", 0.0313, 0.3315, 0.116], ["Lu", "2i", 0.0834, 0.0819, 0.3701], ["Lu", "2i", 0.311, 0.8262, 0.1277], ["Lu", "2i", 0.3604, 0.2603, 0.6264], ["Ge", "2i", 0.1548, 0.6132, 0.3892], ["Ge", "2i", 0.1717, 0.1495, 0.8888], ["Ge", "2i", 0.4177, 0.7628, 0.6249], ["Ge", "2i", 0.491, 0.6721, 0.85], ["O", "2i", 0.0028, 0.3382, 0.9144], ["O", "2i", -0.0006, 0.0266, 0.1905], ["O", "2i", 0.0323, 0.2278, 0.5727], ["O", "2i", 0.0715, 0.3922, 0.3088], ["O", "2i", 0.2416, 0.94, 0.618], ["O", "2i", 0.2321, 0.0958, 0.0286], ["O", "2i", 0.3014, 0.7791, 0.3173], ["O", "2i", 0.3026, 0.7272, 0.9341], ["O", "2i", 0.3041, 0.5646, 0.511], ["O", "2i", 0.3243, 0.4838, 0.1146], ["O", "2i", 0.3715, 0.2186, 0.8181], ["O", "2i", 0.3724, 0.5606, 0.715], ["O", "2i", 0.3794, 0.1725, 0.4492], ["O", "2i", 0.4267, 0.1287, 0.2302]], "relaxed_in": "r²SCAN", "starting_structure": "a calculated one from the Open Quantum Materials Database"}, "values": {"r²SCAN_gap_without_the_coupling_eV": 4.3, "r²SCAN_gap_with_the_coupling_eV": 4.28, "valence_top_at": "near k = (0.08, 0.33, 0.33)", "conduction_bottom_at": "Γ", "valence_spin_splitting_meV": 0, "valence_spin_splitting_coefficient_α_eV_Å": 0, "conduction_spin_splitting_meV": 0, "conduction_spin_splitting_coefficient_α_eV_Å": 0}, "ground_state": {"method": "r²SCAN", "program": "dft", "energy_above_hull_meV_per_atom": 52, "magnetic_order": "none"}, "notes_on_the_results": {"notes": ["Without the coupling, neither edge is a threefold level that lies clear of the other bands, so no split-off energy is given.", "The remaining notes are on the crystal's structure and ground state.", "The crystal lies 52 meV per atom above another structure of this formula, one built by analogy with a form of Ho₂Ge₂O₇, in space group Fd-3m.", "Another structure of this formula, a measured one (COD 1563634) in space group P4_12_12, lies 34 meV per atom below the crystal."]}, "run_times": {"this_property": ["r²SCAN+SOC single point with band energies (44 atoms, 18 k-points, with a search for the band edges over many further k-points): 85 s on 16 vCPUs (AMD EPYC)."]}}